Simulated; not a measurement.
{"formula": "Mn2RhSi", "space_group": "F-43m", "property": "relaxed structure and formation energy", "method": {"name": "r²SCAN", "program": "dft", "known_error": "On magnetic metals in our tests, it missed measured formation enthalpies by 0.08 eV per atom and volumes by 2% on average. Its competing phases and elements may have used any of our builds. Put on one zero, their energies agreed within 0.13 meV per atom in nine of ten, but about one magnetic run in fifty ended in another state."}, "notes": ["A learned potential took the relaxation's first steps, and DFT finished it. No distortion of lower symmetry was looked for, except any that an order of spins or orbitals brings, so the crystal may be unstable against one.", "The hull is built from a list of measured and predicted phases of these elements, in the same method. Most of those were relaxed by a learned potential and then loosely by DFT, which in a few left the potential's cell as it was.", "In our tests the cohesive energies of 22 transition metals missed by 0.4 eV per atom on average, and a compound carries its elements' errors in proportion.", "The states at the Fermi level are averaged over about 0.1 eV.", "A label such as Mn1 counts that element's sites, in the structure's order.", "The formation energy is relative to antiferromagnetic δ-Mn (lower in r²SCAN than its usual form), fcc Rh and diamond Si.", "Our list of phases has no other structure of this formula, so none was compared.", "r²SCAN can give a metal moments that are too large, or that the real one lacks, and can choose the wrong order.", "r²SCAN's large moments on Mn made several metals' volumes over 5% too large in our tests."], "caution": "Some of these results are doubtful; see the notes after them.", "structure": {"cell": {"a": 5.948}, "sites": [["Mn", "4a", 0, 0, 0], ["Mn", "4c", 0.25, 0.25, 0.25], ["Rh", "4b", 0.5, 0.5, 0.5], ["Si", "4d", 0.75, 0.75, 0.75]], "relaxed_in": "r²SCAN", "before_relaxation": {"source": "a calculated one from the Open Quantum Materials Database", "space_group": "F-43m", "cell": {"a": 5.809}, "sites": [["Mn", "4a", 0, 0, 0], ["Mn", "4c", 0.25, 0.25, 0.25], ["Rh", "4b", 0.5, 0.5, 0.5], ["Si", "4d", 0.75, 0.75, 0.75]]}}, "values": {"formation_energy_eV_per_atom": -0.446, "energy_above_hull_meV_per_atom": 111, "cohesive_energy_eV_per_atom": 4.59, "band_gap_eV": 0.0, "states_at_fermi_level_per_eV_per_atom": 0.75, "unenhanced_sommerfeld_coefficient_mJ_per_K2_per_mol_of_atoms": 1.77, "density_g_per_cm3": 7.6, "volume_Å3_per_atom": 13.15, "magnetic_order": "antiferromagnetic", "kind_of_order_is_decided_in_this_method": false, "net_moment_μB_per_formula_unit": 0.0, "dimensions_of_bonding": 3, "is_polar": false, "nearest_neighbours_Å": {"Mn–Mn": 2.58, "Mn–Rh": 2.58, "Rh–Si": 2.58}, "neighbours": {"Mn1": "4 Mn at 2.58 Å, 4 Si at 2.58 Å and 6 Rh at 2.97 Å", "Mn2": "4 Mn at 2.58 Å, 4 Rh at 2.58 Å and 6 Si at 2.97 Å", "Rh": "10 Mn (4 at 2.58 and 6 at 2.97 Å) and 4 Si at 2.58 Å", "Si": "4 Rh at 2.58 Å and 10 Mn (4 at 2.58 and 6 at 2.97 Å)"}, "lowest_mixture_of_other_formulas": [{"formula": "MnRhSi", "space_group": "Pnma", "share_of_atoms": 0.6, "formation_energy_eV_per_atom": -0.724, "structure_is_from": "the Materials Project"}, {"formula": "Mn3Rh", "space_group": "Pm-3m", "share_of_atoms": 0.2, "formation_energy_eV_per_atom": -0.331, "structure_is_from": "the Materials Project"}, {"formula": "Mn3Si", "space_group": "I4/mmm", "share_of_atoms": 0.2, "formation_energy_eV_per_atom": -0.283, "structure_is_from": "our own calculations"}], "energy_above_that_mixture_meV_per_atom": 111}, "notes_on_the_results": {"notes": ["The magnetic order is undecided, since the lowest states are too close to rank with confidence.", "In its magnetic order, a distortion shifts atoms by up to 0.04 Å, which is averaged out in the structure that is given."]}, "run_times": {"relaxation_and_ground_state": ["The learned potential PET-OMat, first guess at the structure, which DFT may not use (4 atoms): 8 s on 4 vCPUs (Intel Xeon).", "r²SCAN single point (4 atoms, 6×6×6 k-mesh, spin-polarised): 8 s on 4 vCPUs (AMD EPYC).", "r²SCAN relaxation, 2 runs (4 atoms, 9×9×9 k-mesh, spin-polarised): 11 s (5 steps) and 20 s (6 steps) on 4 vCPUs (AMD EPYC).", "r²SCAN relaxation, 4 runs (spin-polarised): from 10 s (4 atoms, 16×16×16 k-mesh, 4 steps) to 13 s (8 atoms, 392 k-points, 7 steps) on 16 vCPUs (AMD EPYC), summing to 46 s.", "r²SCAN single point, 11 runs (spin-polarised, light settings): from 6 s (4 atoms, 9×9×9 k-mesh) to 21 s (16 atoms, 256 k-points) on 4 vCPUs (AMD EPYC), summing to 2.5 min.", "r²SCAN single point, 4 runs (spin-polarised): from 12 s (16 atoms, 256 k-points, light settings) to 17 s (8 atoms, 2,048 k-points) on 16 vCPUs (AMD EPYC), summing to 59 s.", "r²SCAN single point with band energies (8 atoms, 2,048 k-points, bands at 213 k-points, spin-polarised): 31 s on 16 vCPUs (AMD EPYC).", "Together these used 49 vCPU-minutes."]}}